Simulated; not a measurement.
{"step": "cyclo[C(C(CH3)2)CHCHC(CH3)CHCH]* → cyclo[C(C(CH2)(CH3))CHCHC(CH3)CHCH]* + H*", "face": "Ru(0001)", "about": "Part of a network of reactions for the thermal atomic layer deposition of Ru on itself. The slab was cut from the crystal at rev-vdW-DF2's lattice (a = 2.711, c = 4.276 Å), and is 6.4 Å thick, with its lowest 50% of atoms held. In rev-vdW-DF2's tests of this slab with Cl, CO and an adatom, a finer k-mesh than the energies' moved an energy of adsorption by up to 0.01 eV (0.5%), a wider cell (where the site was the same) by 0.01 eV (0.6%), and more held layers by 0.07 eV (3.3%), where the percentages are of those energies' mean size.", "method": "Plane-wave PAW DFT in our DFT code. rev-vdW-DF2 made the structures and vibrations, from starts that learned potentials proposed, and r²SCAN+rVV10, optB88-vdW and RPBE are single points on those structures. optB88-vdW is close kin to rev-vdW-DF2, so their agreement shows little, and RPBE has no dispersion, so it binds large fragments too weakly. A star marks what is adsorbed. Each fragment is alone in its cell on a clean face, where a film that grows is crowded and rough. Energies are electronic, with no zero-point energy unless they say so. The slab is Ru100, with its lowest 50 atoms held, in a cell of 1.59 nm² by 22.5 Å, with a dipole correction. Its k-mesh is 2×2 shifted for structures and 3×3 shifted for energies, which are extrapolated from a Gaussian smearing of 0.2 eV. Each energy had a search for lower electronic states. rev-vdW-DF2's also tested for a magnet, and the other methods have spin only where it found one. Wavenumbers are with the slab held still, so by the reduced mass the stretch of a bond to one of its atoms is too low, by up to about half where that atom is much the lighter. Reactants and products are each at their lowest found, and apart, from runs that aren't among those timed here. Atoms count as bonded within 1.22 times the sum of their covalent radii plus 0.1 Å, and hollows of different stacking aren't told apart.", "search": "The learned potential PET-MAD began 18 scans and 40 guesses with the bonds half made, and refined the lowest, which it also tried at 24 other places. Another learned potential climbed from 32 copies of the lowest tops. DFT tried 2 of the lowest paths, and a lower one may exist. Moves between sites and conformers are taken to be faster than the step. One calculator jumped between all these structures, which is the likely cause of any warning on its trajectory's energy.", "known_errors": ["Against 15 barriers of small molecules on Ru, Rh, Ir and NiAl, derived from measurements (three are those of functionals that match molecular beams, one of them RPBE), the mean absolute error was 0.41 eV (46% of the mean size) in rev-vdW-DF2, 0.50 (55%) in r²SCAN+rVV10, 0.35 (39%) in optB88-vdW and 0.16 (18%) in RPBE. On average rev-vdW-DF2 put the 7 from the gas 0.56 eV (77%) too low, the 5 splittings on the surface 0.29 eV (31%) too low and the 3 recombinations 0.28 eV (22%) too high. In rev-vdW-DF2, 29 differences between them of over 0.2 eV (0.87 on average) were 58% off, and 86% had the right sign. So rev-vdW-DF2 missed our pass mark (0.2 eV and 25%, with differences under 50% off and 85% right in sign). RPBE met it. Trends between faces are barely tested. No measured case had a halogen, a precursor or a large ligand, or was on Mo or a silicide.", "A random 162 steps were searched again on PET-MAD alone, about three times as hard and from another seed. In rev-vdW-DF2 its top was over 0.1 eV lower (about 14% of a typical barrier) in 24, and that much higher in 11. Only 10 of the lower ones were converged saddles that lead to the products, and those were at most 0.5 eV lower.", "As a test of the program alone, VASP made r²SCAN+rVV10 single points on the same structures for 1099 steps of smaller fragments without spin. Its barriers differed from our DFT code's by a mean 0.004 eV (0.6% of their mean size), and by at most 0.03."], "outcome": "The top is a saddle that was converged on DFT's forces, with a negative curvature along its mode. DFT relaxations from its two sides gave the structures before and after it. Those could stop at 0.05 eV/Å, so either may be a shelf and no true minimum.", "top_above_the_reactants_eV": {"rev-vdW-DF2": 0.64, "r²SCAN+rVV10": 0.68, "optB88-vdW": 0.73, "RPBE": 0.73, "range": "0.09 eV, 13% of their mean size (0.09 eV without RPBE)"}, "reaction_energy_eV": {"rev-vdW-DF2": -0.49, "r²SCAN+rVV10": -0.57, "optB88-vdW": -0.33, "RPBE": -0.31, "range": "0.26 eV, 61% of their mean size (0.24 eV without RPBE)", "signs": "agree"}, "rates": {"about": "By transition-state theory, at kT/h over the highest in free energy of the top and the two sides, with no tunnelling, diffusion or count of equivalent paths. Where two fragments meet, a constant is per site, and is to be multiplied by both coverages. The adsorbate's atoms vibrate harmonically on a rigid slab, with imaginary modes and those under 50 cm⁻¹ raised to that, which understates the entropy of what is loosely bound.", "°C": [200, 300, 400], "forward": {"rev-vdW-DF2_zero_point_change_to_the_top_eV": -0.15, "rev-vdW-DF2_prefactor_over_the_top_at_300_°C_per_s": "5.6e+12", "log10_rate_constant_per_s": {"rev-vdW-DF2": [7.5, 8.5, 9.2], "r²SCAN+rVV10": [7.0, 8.1, 8.9], "optB88-vdW": [6.5, 7.6, 8.4], "RPBE": [6.5, 7.7, 8.5], "range": [1.0, 0.9, 0.8], "range_without_RPBE": [1.0, 0.9, 0.8]}}, "backward": {"rev-vdW-DF2_zero_point_change_to_the_top_eV": 0.01, "rev-vdW-DF2_prefactor_over_the_top_at_300_°C_per_s": "1.3e+13", "log10_rate_constant_per_s": {"rev-vdW-DF2": [1.0, 3.2, 4.7], "r²SCAN+rVV10": [-0.3, 2.1, 3.8], "optB88-vdW": [1.6, 3.7, 5.1], "RPBE": [2.0, 4.0, 5.4], "range": [2.3, 1.9, 1.6], "range_without_RPBE": [1.9, 1.6, 1.3]}}}, "in_rev-vdW-DF2": {"apart": {"cyclo[C(C(CH3)2)CHCHC(CH3)CHCH]*": "C to 1 Ru (×6)", "cyclo[C(C(CH2)(CH3))CHCHC(CH3)CHCH]*": "C to 2 Ru; C to 1 Ru (×5)", "H*": "H to 3 Ru"}, "along_the_path": {"before": {"eV_against_the_top_on_the_structures_mesh": -0.65, "parting_C12–H15_Å": 1.11, "bonded": "C to 1 Ru (×6)"}, "top": {"eV_against_the_top_on_the_structures_mesh": 0.0, "parting_C12–H15_Å": 1.52, "bonded": "C to 1 Ru (×7); H to 1 Ru"}, "after": {"eV_against_the_top_on_the_structures_mesh": -0.8, "parting_C12–H15_Å": 2.55, "bonded": "C to 1 Ru (×8); H to 3 Ru"}}, "at_the_top": {"bonds_to_the_slab_Å": {"C5–Ru(s)": [2.17], "C6–Ru(s)": [2.45], "C8–Ru(s)": [2.13], "C11–Ru(s)": [2.22], "C12–Ru(s)": [2.39], "H15–Ru(s)": [1.73], "C20–Ru(s)": [2.17], "C22–Ru(s)": [2.44]}, "own_bonds_Å": {"C1–C5": 1.51, "C5–C6": 1.44, "C6–C8": 1.45, "C8–C10": 1.45, "C10–C11": 1.47, "C11–C12": 1.5, "C11–C16": 1.52, "C10–C20": 1.46, "C5–C22": 1.46, "C20–C22": 1.44}, "bader_charge_e": -0.56, "bader_charges_e": {"C1": 0.03, "C5": -0.07, "C6": -0.12, "C8": -0.12, "C10": -0.06, "C11": -0.08, "C12": -0.15, "C16": 0.03, "C20": -0.11, "C22": -0.12}, "work_function_eV": {"clean": 5.29, "with_it": 4.35}, "d_band_centre_of_the_bonded_atoms_when_clean_eV": -1.46, "largest_move_of_a_slab_atom_Å": 0.07, "wavenumbers_cm-1": "941i 66 86 92 180 193 211 239 249 255 285 292 330 352 359 401 447 473 492 510 562 570 637 645 692 743 751 775 847 853 878 936 951 973 998 1003 1039 1054 1087 1122 1140 1150 1234 1267 1279 1323 1352 1352 1370 1390 1407 1409 1420 1427 1432 1437 1625 2885 2891 2945 2961 2964 2966 2978 2996 2998 3018 3061 3082", "structure_Å": "C1 0.00 0.00 2.99; H2 -0.19 -1.07 2.80; H3 -0.91 0.56 2.71; H4 0.16 0.13 4.07; C5 1.20 0.49 2.22; C6 2.36 -0.36 2.09; H7 2.24 -1.41 2.39; C8 3.71 0.16 2.10; H9 4.47 -0.51 2.51; C10 3.95 1.60 2.11; C11 5.32 2.12 2.20; C12 6.43 1.12 2.30; H13 6.19 0.12 2.68; H14 7.26 1.51 2.90; H15 7.57 0.98 1.29; C16 5.55 3.37 3.04; H17 6.56 3.77 2.87; H18 5.45 3.14 4.12; H19 4.85 4.19 2.80; C20 2.79 2.47 2.19; H21 2.91 3.48 2.60; C22 1.46 1.92 2.15; H23 0.64 2.58 2.47; Ru(s) 1.12 0.23 0.06; Ru(s) 3.86 0.20 -0.03; Ru(s) 5.23 2.59 0.04; Ru(s) 6.59 0.27 0.06; Ru(s) 2.48 2.64 0.05"}}, "notes": ["Whatever has over nine atoms other than H is in a wider cell than the rest. Each energy is taken against its own cell's clean slab."], "run_times": ["a search for a fragment's poses with the learned potential PET-MAD (123 atoms): 789 s on 16 vCPUs (AMD EPYC).", "a search for a step's saddles with the learned potential PET-MAD (123 atoms): 1,421 s on 16 vCPUs (AMD EPYC).", "rev-vdW-DF2 search for a saddle and its ends in our DFT code, with the learned potential PET-MAD choosing the steps (123 atoms): 1,762 s on 16 vCPUs (AMD EPYC).", "rev-vdW-DF2 relaxation of a slab in our DFT code (100 atoms): 82 s on 16 vCPUs (AMD EPYC).", "rev-vdW-DF2 single point on a slab in our DFT code, with a search for lower electronic states, 3 runs (100 to 123 atoms): 38 to 958 s each on 16 vCPUs (AMD EPYC).", "r²SCAN+rVV10 single point on a slab in our DFT code, with a search for lower electronic states, 2 runs (100 to 123 atoms): 295 to 389 s each on 16 vCPUs (AMD EPYC).", "optB88-vdW single point on a slab in our DFT code, with a search for lower electronic states, 2 runs (100 to 123 atoms): 97 to 124 s each on 16 vCPUs (AMD EPYC).", "RPBE single point on a slab in our DFT code, with a search for lower electronic states, 2 runs (100 to 123 atoms): 71 to 132 s each on 16 vCPUs (AMD EPYC).", "searches for saddles and their ends with a learned potential, and not DFT (123 atoms): 26 s on one shared H100.", "rev-vdW-DF2 force constants of an adsorbate by finite differences in our DFT code, 4 runs (123 atoms): 1,444 to 1,830 s each on 16 vCPUs (AMD EPYC)."]}